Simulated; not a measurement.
{"material": "amorphous Si₀.₇Nb₀.₃O₁.₈₄N₀.₂ on 4H-SiC", "family": "amorphous insulators on GaN and silicon carbide", "design": {"channel": "4H-SiC", "host": "Si", "guest": "Nb", "share": 0.3, "nitrogen": 0.1}, "what": "one cell of amorphous Si₀.₇Nb₀.₃O₁.₈₄N₀.₂", "formula": "Nb11N7O67Si25", "method": "Quenched from the melt with the learned potential PET-MAD, which also gave the vibrations, and relaxed with its cell in r²SCAN (our DFT code). The gap with vibrations is from one snapshot, so its difference from the gap at rest is noisy. A gap is at Γ. It passes over one filled level for every 20 anions, and up to as many empty ones that are spread over fewer than ten atoms. The optical permittivity is from r²SCAN in VASP.", "check_against_measurements": {"summary": "Barriers for holes were compared with 18 photoemission values from three groups, mostly of simple oxides on GaN. A change of insulator within one group's values was 0.63 eV off, against 1.03 eV for predicting no change, but among the metal oxides alone it was hardly better than predicting no change. Barriers for electrons failed the same check (1.6 eV off, no better than no change), and oxynitrides, the interface's own dipole and the other properties are unchecked.", "properties": {"barrier for holes": {"bar": "missed, with an error in a change of 0.63 eV, where 0.5 was allowed and predicting no change gives 1.03", "least_change_taken_as_resolved": "0.65 eV"}}, "failed": {"barrier for electrons": "an error in a change of 1.63 eV, against a bar of 0.50 and 1.60 for predicting no change"}}, "known_limit": "Against 12 measured cases on GaN and SiC, ten of this method's conduction edges were within about 0.8 eV, as often high as low. MgO's was about 3 eV too low, and that of an oxide of Al and Ti 1.5 eV too high. So a change in the barrier for electrons between insulators was no better than predicting none.", "caveats": ["By our own rule, a cell is partly crystallised if its cations' strongest Bragg peak is over half a perfect crystal's. Glassy ones have 0.15 to 0.4 of it, and some lie between.", "The hybrid's gaps of these glasses can miss those of real films by about 2 eV either way. Silica's is 9.9 eV against a measured 8.9 (Afanas'ev and Stesmans, 2000), and MgO's barriers on GaN are 2.3 eV for holes and 0.1 for electrons, against a measured 1.2 and 2.8 (Supardan and colleagues, 2019)."], "quench_ps": 13.8, "partly_crystallised": false, "density_g_cm3": 2.778, "optical_permittivity_zz": 2.756, "gap_ev": {"r2scan": 3.761, "hse06": 4.88, "dielectric_dependent_pbe0": 6.749, "dielectric_dependent_pbe0_with_vibrations": 6.319}, "cations": {"Nb": {"anions_around": 5.364, "median_bond_angstrom": 1.966}, "Si": {"anions_around": 4.0, "median_bond_angstrom": 1.625}}, "largest_force_left_ev_angstrom": 0.049, "structure_from_learned_potential": {"lattice_angstrom": [[12.092, 0.0, 0.0], [0.0, 12.092, 0.0], [0.0, 0.0, 12.092]], "sites_fractional": [["Si", 0.5449, 0.5858, 0.3817], ["O", 0.8836, 0.7276, 0.9434], ["O", 0.6711, 0.1645, 0.3331], ["Si", 0.9618, 0.036, 0.3294], ["Si", 0.3908, 0.4593, 0.5521], ["Si", 0.1631, 0.6993, 0.8539], ["O", 0.5986, 0.1513, 0.9697], ["Si", 0.7618, 0.6859, 0.6991], ["Si", 0.1955, 0.4748, 0.1697], ["O", 0.9285, 0.9489, 0.4253], ["Nb", 0.6277, 0.8578, 0.3088], ["O", 0.2945, 0.1144, 0.2002], ["O", 0.538, 0.991, 0.3017], ["Nb", 0.2375, 0.033, 0.3252], ["Si", 0.6221, 0.6213, 0.0532], ["Nb", 0.8372, 0.8663, 0.5226], ["O", 0.8847, 0.6361, 0.7135], ["O", 0.8903, 0.0434, 0.7946], ["Si", 0.2941, 0.8298, 0.7042], ["O", 0.9253, 0.7632, 0.1525], ["O", 0.5517, 0.4221, 0.7969], ["O", 0.7331, 0.7871, 0.7863], ["N", 0.3372, 0.38, 0.8484], ["Si", 0.1829, 0.06, 0.698], ["O", 0.7908, 0.3307, 0.2601], ["O", 0.6641, 0.0758, 0.7539], ["Nb", 0.8774, 0.3122, 0.7487], ["O", 0.2429, 0.8967, 0.2901], ["O", 0.7459, 0.8725, 0.2066], ["O", 0.1307, 0.0602, 0.8284], ["O", 0.6805, 0.5815, 0.7175], ["O", 0.0562, 0.5801, 0.5922], ["N", 0.3387, 0.525, 0.6676], ["O", 0.3106, 0.0408, 0.4662], ["Si", 0.5287, 0.0329, 0.9582], ["Si", 0.3356, 0.3634, 0.9972], ["O", 0.8137, 0.1997, 0.6626], ["O", 0.2569, 0.2486, 0.4366], ["O", 0.9497, 0.3991, 0.646], ["O", 0.1845, 0.3932, 0.2781], ["Si", 0.0705, 0.4488, 0.6044], ["O", 0.4746, 0.1767, 0.4125], ["O", 0.4281, 0.8221, 0.6851], ["N", 0.7732, 0.1367, 0.1378], ["O", 0.9934, 0.2327, 0.8161], ["Si", 0.7889, 0.074, 0.7076], ["O", 0.5557, 0.7159, 0.3426], ["O", 0.4845, 0.0964, 0.6207], ["O", 0.4346, 0.0314, 0.0512], ["O", 0.7894, 0.2071, 0.9028], ["Nb", 0.7637, 0.4874, 0.2667], ["O", 0.8858, 0.1461, 0.3323], ["O", 0.6958, 0.5573, 0.1435], ["Nb", 0.7588, 0.0796, 0.0045], ["O", 0.0877, 0.075, 0.3445], ["O", 0.6692, 0.5312, 0.3871], ["Si", 0.5311, 0.1008, 0.7417], ["O", 0.487, 0.6362, 0.7799], ["O", 0.2702, 0.1521, 0.6618], ["N", 0.8447, 0.9388, 0.0191], ["O", 0.7495, 0.7404, 0.5791], ["O", 0.1032, 0.3951, 0.4872], ["O", 0.4301, 0.4333, 0.066], ["Si", 0.3955, 0.1426, 0.1186], ["N", 0.7089, 0.8792, 0.4263], ["O", 0.9654, 0.7821, 0.5742], ["O", 0.7653, 0.3893, 0.8138], ["O", 0.3634, 0.2345, 0.0255], ["O", 0.649, 0.3609, 0.0258], ["Si", 0.9976, 0.682, 0.6569], ["Si", 0.2562, 0.4738, 0.7709], ["Si", 0.4294, 0.5324, 0.1597], ["Si", 0.2101, 0.3707, 0.4079], ["O", 0.2697, 0.7253, 0.6201], ["O", 0.9124, 0.5331, 0.0226], ["Nb", 0.3688, 0.1726, 0.53], ["Si", 0.8702, 0.8847, 0.1505], ["O", 0.5149, 0.231, 0.7909], ["Nb", 0.4186, 0.6647, 0.6377], ["O", 0.6673, 0.7452, 0.0357], ["Nb", 0.992, 0.642, 0.0678], ["O", 0.7973, 0.9815, 0.6151], ["O", 0.2193, 0.4009, 0.056], ["O", 0.3013, 0.5566, 0.1847], ["Nb", 0.7679, 0.8135, 0.9386], ["O", 0.0558, 0.0882, 0.6507], ["O", 0.9481, 0.9722, 0.2134], ["Si", 0.587, 0.5547, 0.808], ["O", 0.4866, 0.5144, 0.2808], ["N", 0.4787, 0.5714, 0.51], ["O", 0.1525, 0.4154, 0.7063], ["O", 0.8859, 0.5536, 0.2908], ["O", 0.6375, 0.9562, 0.9725], ["O", 0.1064, 0.7052, 0.9731], ["O", 0.3087, 0.4529, 0.4468], ["Si", 0.0124, 0.1032, 0.7795], ["O", 0.2305, 0.9399, 0.6696], ["O", 0.0743, 0.7232, 0.7567], ["O", 0.2135, 0.5739, 0.8467], ["Si", 0.7816, 0.1972, 0.2651], ["Si", 0.4431, 0.3439, 0.7523], ["Nb", 0.6536, 0.2979, 0.9019], ["O", 0.4969, 0.6315, 0.0989], ["O", 0.499, 0.1798, 0.1963], ["O", 0.4741, 0.0246, 0.8358], ["O", 0.0915, 0.5545, 0.1574], ["O", 0.6298, 0.5655, 0.9321], ["N", 0.4221, 0.3334, 0.612], ["O", 0.2598, 0.7909, 0.8298], ["Si", 0.5453, 0.1267, 0.3112]]}, "structure_after_r2scan": {"lattice_angstrom": [[12.447, 0.131, 0.253], [0.131, 11.941, 0.035], [0.253, 0.035, 11.646]], "sites_fractional": [["Si", 0.5503, 0.5808, 0.3673], ["O", 0.8494, 0.703, 0.0124], ["O", 0.6779, 0.1816, 0.3256], ["Si", 0.9714, 0.0508, 0.3249], ["Si", 0.396, 0.4536, 0.5415], ["Si", 0.1366, 0.6835, 0.8637], ["O", 0.6137, 0.155, 0.9712], ["Si", 0.756, 0.698, 0.717], ["Si", 0.1903, 0.4596, 0.1729], ["O", 0.9414, 0.9495, 0.4117], ["Nb", 0.6527, 0.84, 0.277], ["O", 0.3068, 0.1123, 0.2118], ["O", 0.5826, 0.9862, 0.2867], ["Nb", 0.2338, 0.0388, 0.3384], ["Si", 0.5917, 0.6391, 0.0622], ["Nb", 0.843, 0.8654, 0.507], ["O", 0.8718, 0.6337, 0.7121], ["O", 0.8931, 0.0497, 0.7675], ["Si", 0.2673, 0.8191, 0.7126], ["O", 0.9757, 0.7838, 0.1578], ["O", 0.5473, 0.4294, 0.7968], ["O", 0.7355, 0.7795, 0.829], ["N", 0.3385, 0.3749, 0.8445], ["Si", 0.1829, 0.0594, 0.702], ["O", 0.8062, 0.3457, 0.2552], ["O", 0.6778, 0.0836, 0.7463], ["Nb", 0.8683, 0.3182, 0.7511], ["O", 0.2231, 0.9034, 0.2974], ["O", 0.7796, 0.8653, 0.1721], ["O", 0.1167, 0.0607, 0.8311], ["O", 0.6671, 0.6012, 0.7149], ["O", 0.0535, 0.5753, 0.5902], ["N", 0.3363, 0.5181, 0.661], ["O", 0.3173, 0.0267, 0.4744], ["Si", 0.5495, 0.0353, 0.9691], ["Si", 0.3349, 0.357, 0.9952], ["O", 0.8154, 0.2161, 0.6469], ["O", 0.2676, 0.2328, 0.4425], ["O", 0.9535, 0.4, 0.6491], ["O", 0.1913, 0.3678, 0.2767], ["Si", 0.0729, 0.4428, 0.6064], ["O", 0.4858, 0.153, 0.4136], ["O", 0.3984, 0.8181, 0.6898], ["N", 0.7912, 0.1482, 0.1287], ["O", 0.9855, 0.2382, 0.8155], ["Si", 0.7954, 0.0846, 0.6815], ["O", 0.5633, 0.7131, 0.3244], ["O", 0.4952, 0.0882, 0.6255], ["O", 0.4511, 0.0269, 0.0606], ["O", 0.7911, 0.2215, 0.8899], ["Nb", 0.7788, 0.5034, 0.2299], ["O", 0.8868, 0.1555, 0.3351], ["O", 0.6673, 0.563, 0.1402], ["Nb", 0.7767, 0.0867, 0.9945], ["O", 0.0894, 0.0963, 0.3486], ["O", 0.671, 0.5239, 0.3605], ["Si", 0.5474, 0.1003, 0.7444], ["O", 0.4681, 0.6362, 0.7773], ["O", 0.2842, 0.1374, 0.6775], ["N", 0.8681, 0.9424, 0.9997], ["O", 0.7473, 0.7807, 0.6098], ["O", 0.1109, 0.3848, 0.4875], ["O", 0.421, 0.4313, 0.0634], ["Si", 0.4055, 0.1406, 0.1255], ["N", 0.7419, 0.837, 0.3917], ["O", 0.9603, 0.7755, 0.5659], ["O", 0.7548, 0.4062, 0.8088], ["O", 0.371, 0.2285, 0.0257], ["O", 0.6411, 0.3705, 0.0264], ["Si", 0.9866, 0.6755, 0.6557], ["Si", 0.2536, 0.4666, 0.7687], ["Si", 0.4124, 0.5305, 0.1606], ["Si", 0.2193, 0.3549, 0.4103], ["O", 0.2525, 0.7131, 0.6259], ["O", 0.8773, 0.5054, 0.0866], ["Nb", 0.3799, 0.156, 0.5361], ["Si", 0.9075, 0.8977, 0.1366], ["O", 0.5219, 0.2327, 0.7925], ["Nb", 0.4035, 0.6625, 0.6324], ["O", 0.6304, 0.7669, 0.0782], ["Nb", 0.9692, 0.6257, 0.1113], ["O", 0.7956, 0.0034, 0.5752], ["O", 0.2172, 0.3918, 0.052], ["O", 0.2858, 0.5477, 0.191], ["Nb", 0.7605, 0.8167, 0.983], ["O", 0.0716, 0.1067, 0.6407], ["O", 0.9654, 0.9994, 0.1969], ["Si", 0.5739, 0.5665, 0.8067], ["O", 0.4783, 0.5117, 0.2762], ["N", 0.4781, 0.5696, 0.5008], ["O", 0.1541, 0.4077, 0.7069], ["O", 0.8735, 0.6106, 0.2678], ["O", 0.6584, 0.9629, 0.9918], ["O", 0.0679, 0.6665, 0.9823], ["O", 0.3132, 0.4409, 0.4394], ["Si", 0.0108, 0.112, 0.7694], ["O", 0.209, 0.9312, 0.6706], ["O", 0.0533, 0.7124, 0.7635], ["O", 0.2044, 0.5656, 0.8482], ["Si", 0.7918, 0.2114, 0.2617], ["Si", 0.4479, 0.3444, 0.7483], ["Nb", 0.6505, 0.3078, 0.8976], ["O", 0.4652, 0.6382, 0.097], ["O", 0.508, 0.1803, 0.1957], ["O", 0.5026, 0.0173, 0.8437], ["O", 0.0793, 0.5299, 0.1721], ["O", 0.6111, 0.594, 0.9325], ["N", 0.4311, 0.3271, 0.6048], ["O", 0.2244, 0.7832, 0.8431], ["Si", 0.5654, 0.1227, 0.3055]]}, "run_times": ["r²SCAN and HSE06 on the channel's crystal in our DFT code (8 atoms): 8 s on 16 vCPUs (Intel Xeon).", "melt, quench and vibrations of the glass with PET-MAD, 6 runs (110 atoms): 2,064 to 2,409 s each on 4 vCPUs (AMD EPYC).", "r²SCAN relaxation of the glass in our DFT code, 6 runs (110 atoms): 165 to 883 s each on 16 vCPUs (AMD EPYC, Intel Xeon).", "levels of the glass in our DFT code, once with HSE06 and twice with dielectric-dependent PBE0, 6 runs (110 atoms): 174 to 503 s each on 16 vCPUs (AMD EPYC, Intel Xeon).", "melt and quench of the insulator on the channel with PET-MAD, 10 runs (283 atoms): 642 to 3,056 s each on 16 vCPUs (AMD EPYC, Intel Xeon).", "r²SCAN relaxation of the stack in our DFT code, 10 runs (379 atoms): 185 to 253 s each on 16 vCPUs (AMD EPYC)."]}